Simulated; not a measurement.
{"formula": "Na2AgNpO6", "space_group": "C2/m", "property": "band gap", "method": {"name": "HSE06, without phonons or spin–orbit coupling, but for the values that name the coupling", "program": "dft", "known_error": "In our three tests on gaps that end in an empty f level, HSE06 without spin–orbit coupling lay 0 to 1.1 eV above the measured optical gap."}, "notes": ["The change that spin–orbit coupling makes to the gap is from HSE06 made self-consistent with it.", "Coordinates of k are in the reciprocal axes of the conventional cell."], "caution": "Some of these results are doubtful; see the notes after them.", "structure": {"cell": {"a": 10.842, "b": 5.625, "c": 5.19, "beta": 118.31}, "sites": [["Na", "4i", 0.2471, 0, 0.8071], ["Ag", "2a", 0, 0, 0], ["Np", "2d", 0, 0.5, 0.5], ["O", "4i", 0.3229, 0, 0.4637], ["O", "8j", 0.0753, 0.2418, 0.8323]], "relaxed_in": "r²SCAN", "starting_structure": "a calculated one from the Alexandria database"}, "values": {"band_gap_eV": 1.82, "gap_type": "indirect", "valence_top_at": "zone-boundary point k = (0.5, 0.5, 0)", "conduction_bottom_at": "zone-boundary point k = (1, 0, −0.5)", "least_direct_gap_eV": 2.04, "least_direct_gap_at": "zone-boundary point k = (1, 0, −0.5)", "band_gap_with_spin_orbit_eV": 1.71, "least_direct_gap_with_spin_orbit_eV": 1.93}, "ground_state": {"method": "r²SCAN", "program": "dft", "energy_above_hull_meV_per_atom": 65, "band_gap_eV": 0.71, "band_gap_with_spin_orbit_eV": 0.56, "magnetic_order": "none"}, "run_times": {"this_property": ["HSE06 single point with band energies, 2 runs (10 atoms): 32 s (30 k-points, bands at 2 k-points) and 2.2 min (135 k-points, bands at 6 k-points) on 16 vCPUs (Intel Xeon).", "HSE06+SOC single point with band energies (10 atoms, 30 k-points, bands at 2 k-points): 2.6 min on 16 vCPUs (Intel Xeon).", "Together these used 86 vCPU-minutes."]}}